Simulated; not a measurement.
{"formula": "CuScTe2", "space_group": "C2/m", "property": "infrared spectrum", "method": {"name": "r²SCAN+rVV10, from the harmonic vibrations at Γ and the Born charges, with the response to a field in r²SCAN", "program": "dft", "known_error": "In our tests of r²SCAN on 200 measured infrared and Raman lines of 41 crystals, half of the frequencies were within 1.6% and nine in ten within 7%, soft ones worst, but no intensity was compared with a measurement."}, "notes": ["By symmetry, the optical modes are 8Ag + 4Bg, seen in Raman spectra alone; and 3Au + 6Bu, seen in infrared spectra alone.", "Only a few kinds of bond are examined in naming a mode's motion, so it may also stretch others.", "The lines are at their harmonic, transverse frequencies. Stability away from Γ wasn't calculated. Intensities are areas, averaged over directions and for a mole of the formula as it's written. A relative one has the largest as 100, and is null where symmetry forbids the line. Brackets give the direction of the field that is absorbed. Only the main shares of the kinetic energy are given.", "The remaining notes are on the crystal's structure and ground state.", "The ground state's two gaps alone don't show whether spin–orbit coupling has inverted the bands.", "r²SCAN+rVV10 puts Cu's and Ag's filled d levels too high, so such a compound's gap is typically 0.6 to 1.1 eV too narrow, and can close.", "With spin–orbit coupling a gap in r²SCAN+rVV10 is usually too narrow, unless the bands are inverted, so it needn't be nearer the real one than the gap without."], "caution": "Some of these results are doubtful; see the notes after them.", "structure": {"cell": {"a": 15.099, "b": 4.141, "c": 7.174, "beta": 116.93}, "sites": [["Cu", "4i", 0.0642, 0, 0.4122], ["Sc", "4i", 0.2606, 0, 0.2764], ["Te", "4i", 0.1276, 0, 0.8107], ["Te", "4i", 0.3795, 0, 0.7236]], "relaxed_in": "r²SCAN+rVV10", "starting_structure": "a calculated one, made by putting other elements into a structure from the Materials Project or the Crystallography Open Database and relaxing it with the learned potential PET-OMat"}, "values": {"infrared_active_lines": 9, "strongest_line_cm-1": 176, "its_intensity_km_per_mol": 511, "total_intensity_km_per_mol": 1303, "highest_polar_longitudinal_frequency_cm-1": 253, "lines": [{"frequency_cm-1": 52, "symmetry": "Bg", "relative_intensity": null, "raman_active": true, "kinetic_energy": "Te 67%, Cu 25%"}, {"frequency_cm-1": 58, "symmetry": "Ag", "relative_intensity": null, "raman_active": true, "kinetic_energy": "Te 62%, Cu 31%"}, {"frequency_cm-1": 73, "symmetry": "Bg", "relative_intensity": null, "raman_active": true, "kinetic_energy": "Te 69%, Cu 26%"}, {"frequency_cm-1": 74, "symmetry": "Ag", "relative_intensity": null, "raman_active": true, "kinetic_energy": "Te 74%, Cu 22%"}, {"frequency_cm-1": 77, "symmetry": "Au (∥ b)", "relative_intensity": 0, "raman_active": false, "kinetic_energy": "Te 64%, Cu 34%"}, {"frequency_cm-1": 86, "symmetry": "Bu (⊥ b)", "relative_intensity": 5, "raman_active": false, "kinetic_energy": "Te 70%, Cu 26%"}, {"frequency_cm-1": 103, "symmetry": "Ag", "relative_intensity": null, "raman_active": true, "kinetic_energy": "Te 70%, Cu 18%"}, {"frequency_cm-1": 119, "symmetry": "Ag", "relative_intensity": null, "raman_active": true, "kinetic_energy": "Te 48%, Cu 34%, Sc 17%"}, {"frequency_cm-1": 124, "symmetry": "Bu (⊥ b)", "relative_intensity": 7, "raman_active": false, "kinetic_energy": "Cu 64%, Te 20%, Sc 15%", "motion": "stretches Cu–Te"}, {"frequency_cm-1": 144, "symmetry": "Bu (⊥ b)", "relative_intensity": 1, "raman_active": false, "kinetic_energy": "Te 87%"}, {"frequency_cm-1": 149, "symmetry": "Au (∥ b)", "relative_intensity": 4, "raman_active": false, "kinetic_energy": "Cu 42%, Te 40%, Sc 18%", "motion": "stretches Cu–Te"}, {"frequency_cm-1": 155, "symmetry": "Bg", "relative_intensity": null, "raman_active": true, "kinetic_energy": "Te 46%, Cu 45%", "motion": "stretches Cu–Te"}, {"frequency_cm-1": 156, "symmetry": "Ag", "relative_intensity": null, "raman_active": true, "kinetic_energy": "Cu 49%, Te 47%", "motion": "stretches Cu–Te"}, {"frequency_cm-1": 170, "symmetry": "Bg", "relative_intensity": null, "raman_active": true, "kinetic_energy": "Sc 78%, Te 18%"}, {"frequency_cm-1": 171, "symmetry": "Bu (⊥ b)", "relative_intensity": 11, "raman_active": false, "kinetic_energy": "Cu 43%, Te 39%, Sc 18%", "motion": "stretches Cu–Te"}, {"frequency_cm-1": 173, "symmetry": "Ag", "relative_intensity": null, "raman_active": true, "kinetic_energy": "Te 48%, Cu 40%", "motion": "stretches Cu–Te"}, {"frequency_cm-1": 176, "symmetry": "Au (∥ b)", "relative_intensity": 100, "raman_active": false, "kinetic_energy": "Sc 68%, Te 26%"}, {"frequency_cm-1": 178, "symmetry": "Ag", "relative_intensity": null, "raman_active": true, "kinetic_energy": "Sc 53%, Te 41%"}, {"frequency_cm-1": 182, "symmetry": "Bu (⊥ b)", "relative_intensity": 89, "raman_active": false, "kinetic_energy": "Sc 52%, Te 30%, Cu 18%"}, {"frequency_cm-1": 232, "symmetry": "Ag", "relative_intensity": null, "raman_active": true, "kinetic_energy": "Sc 88%"}, {"frequency_cm-1": 237, "symmetry": "Bu (⊥ b)", "relative_intensity": 38, "raman_active": false, "kinetic_energy": "Sc 87%"}]}, "ground_state": {"method": "r²SCAN+rVV10", "program": "dft", "energy_above_hull_meV_per_atom": 14, "magnetic_order": "none"}, "notes_on_the_results": {"notes": ["The second strongest line, at 182 cm⁻¹, is 89% as strong as the strongest, so a small error could make them change places.", "The Born charges, as means over directions and each element's atoms, are 0.86 for Cu, 3.84 for Sc and −2.35 for Te. A line's dipole needn't follow from the mean Born charges, since their principal values run from 2.72 to 4.41 for Sc and from −3.09 to −1.45 for Te.", "Spin–orbit coupling more than halves the gap in r²SCAN+rVV10, so these values, which leave it out, may be far off.", "The remaining notes are on the crystal's structure and ground state.", "Another structure of this formula, one built by analogy with a form of AgScS₂, in space group R3m, lies 6 meV per atom below the crystal."]}, "run_times": {"this_property": ["r²SCAN+rVV10 finite-difference Γ-point phonons with their ground state (8 atoms, 192 k-points): 1.9 min on 16 vCPUs (Intel Xeon).", "r²SCAN DFPT permittivity and Born charges with their ground state (8 atoms, 192 k-points, 972-point k-mesh for the density and further k-points of its own for the field's response): 2.3 min on 16 vCPUs (Intel Xeon).", "Together these used 68 vCPU-minutes."]}}